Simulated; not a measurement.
{"formula": "Li8Pr7Ge10", "space_group": "Cmmm", "property": "Bader charges", "method": {"name": "r²SCAN, with Bader's analysis of the density", "program": "our DFT code", "known_error": "In our tests on ten compounds of lanthanides with 4f in the core, our DFT code's charge on the lanthanide was 0.03 to 0.08 e higher than VASP's, and no other element's differed by more."}, "notes": ["Sites are numbered by element in the order of the structure's list, and are given only where an element's atoms differ by 0.05 e or more.", "A Bader charge is not an oxidation state: in a salt it's usually smaller, and in an alloy it also counts how the atoms share the space.", "Our own script averages the atoms' charges, and gives any maximum of the density on a bond between two like atoms of a non-metal or metalloid to those atoms.", "Electrons between the atoms, as in an electride, count as an atom's unless the density has a maximum there.", "The remaining notes are on the crystal's structure and ground state.", "Pr is calculated as trivalent, with its 4f electrons held in the core, so their moment and levels are left out. Its PAW file is pslibrary's, regenerated with an added f projector that was set by agreement with VASP."], "values": {"mean_charges_e": {"Li": 0.84, "Pr": 1.41, "Ge": -1.66}, "charges_of_unlike_sites_e": {"Pr1": 1.48, "Pr2": 1.39, "Pr3": 1.37, "Pr4": 1.45, "Ge1": -1.61, "Ge2": -2.23, "Ge3": -2.23, "Ge4": -1.11}, "mean_basin_volumes_Å3": {"Li": 3.6, "Pr": 22.9, "Ge": 33.2}}, "structure": {"cell": {"a": 6.934, "b": 33.706, "c": 4.463}, "sites": [["Li", "8p", 0.188, 0.3566, 0], ["Li", "8q", 0.1901, 0.0752, 0.5], ["Pr", "2a", 0, 0, 0], ["Pr", "4i", 0, 0.4421, 0], ["Pr", "4j", 0, 0.1606, 0.5], ["Pr", "4j", 0, 0.2795, 0.5], ["Ge", "4h", 0.3172, 0, 0.5], ["Ge", "4i", 0, 0.0938, 0], ["Ge", "4j", 0, 0.3732, 0.5], ["Ge", "8p", 0.181, 0.2158, 0]], "relaxed_in": "r²SCAN", "starting_structure": "a measured one from the Crystallography Open Database"}, "ground_state": {"method": "r²SCAN", "program": "our DFT code", "energy_above_hull_meV_per_atom": 0, "magnetic_order_without_4f_moments": "none"}, "run_times": {"this_property": ["Our DFT code, r²SCAN single point with Bader charges (25 atoms, 160 k-points): 30 s on 16 vCPUs (AMD EPYC)."]}}